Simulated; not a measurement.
{"film": "amorphous In–Ga–Zn oxide (In:Ga:Zn = 1:4:1)", "defect": "one added F", "series": "Added F atoms in amorphous In–Ga–Zn oxide (In:Ga:Zn = 1:4:1), from site to site", "method": "Plane-wave PAW DFT in our DFT code, at the one k-point (¼, ¼, ¼) and at the film's own fixed lattice. r²SCAN found the structures, with the middle of a smooth cutoff at 330 eV in the searches and then at 540 eV. HSE06, DD-PBE0 and HISS are single points at those structures, at 510 eV. DD-PBE0 has 1/ε∞ = 0.294 of exact exchange, by the film's calculated ε∞, and HISS is a double range-separated hybrid. An even number of electrons was relaxed without spin, and then tested for a lower magnetic state in r²SCAN, but not in the hybrids. \"HSE06, relaxed\" is no single point, but has each structure converged again in HSE06. At each charge DFT relaxed starting structures about the site. Where a first round of those gave a form of the wanted sort, with an even number of electrons, a learned potential proposed more. The lowest form of that sort was taken, which needn't be the lowest in the cell. Where hops were searched, it then settled, step by step, into any lower minimum that it reaches with its charge kept, either over less than 0.2 eV or, if that minimum is no hop away, by a way no higher than its lowest hop. The film wasn't annealed about it. Only the ion F⁻ was searched, between the film's atoms or in the place of an O that it pushes out. The first starts lay within about 3.5 Å of the chosen O, and were followed wherever they relaxed to. A formation energy has the Fermi level at the same method's conduction edge, counts F from ½F₂ at rest, and has Kumagai and Oba's correction for a charge's images. The edges are from a 2×2×2 mesh through Γ. Electrons that spread over more than a quarter of the atoms are the band's, and give no value. Atoms' charges and spins, lengths and harmonic wavenumbers are r²SCAN's, the last with all but the defect's own atoms held. A free energy adds the ideal gases, those atoms' modes and an O₂'s spin states, less the chosen O's three modes for each O of the film that those atoms include or replace, and no other change in the film's vibrations or edges. To see whether the glass itself had relaxed, each of r²SCAN's forms was undone and relaxed, which can miss a gain. A form one hop away wasn't, and may include one. It's the end of a hop that was recorded, and others may end lower. In, Ga and Zn count as bonded to O, F or N within 2.65, 2.35 and 2.5 Å, and to Cl within 0.35 more. Two anions are bonded within 2.1 Å, or 2.3 with Cl. A metal's count of O leaves out an added O₂. Its bond to O is broken or made if it passes that length by 0.15 Å on both sides. Coordinates are in Å from the middle of the defect's anions, or from the O that has most of a lone hole, as are a form's distances to the chosen site and to other forms. The film's change leaves out any atom that is added or taken out, with its bonds.", "film's_making": "The film is modelled by 8 cubic, periodic and stoichiometric cells of 174 atoms, with no surface and no hydrogen of their own. A learned potential cooled each from a melt, at 10 K/ps from 1,900 to 700 K, at no pressure. r²SCAN relaxed the cells to zero pressure, though a cube keeps a shear stress of about 1 GPa, and aged them: it put a vacancy (neutral, and +2) or a proton at each O, or a hydride beside each metal atom, relaxed, undid that and relaxed again, and kept any form that was over 0.04 eV lower with no O–O or metal–metal bond. A wider search can still find lower ones. A sputtered or ALD film isn't made so, and its structure may differ.", "known_errors": "At 30 sites of ten such defects in three compositions, r²SCAN's search was repeated with up to twice the starts and other random shakes. Of their 55 forms, 51 kept their energy within 0.05 eV. The other four differed by 0.3 to 0.5 eV (20 to 35% of r²SCAN's mean gap), two each way, so a search can miss a lower form. In cells four times as large, relaxed again in r²SCAN at the lower cutoff and with no new search, 55 formation energies moved by 0.13 eV, and 39 levels by 0.12 (root mean squares; both about 9% of that gap). Those of charged added O, of two holes and of two trapped electrons moved by up to 0.5. At the same structures, 16 r²SCAN levels differed in VASP by 0.04 eV, and 47 formation energies by 0.08 (root mean squares; 3 and 6% of that gap).", "lab_check": "No energy or level of this defect in an amorphous film was compared with a measurement, so those and their trends with composition are unchecked. In crystals, the enthalpies of making ZnF₂ and GaF₃ from their metals' oxides and F₂, with O₂ given off, were compared with measured ones, at 298 K and with r²SCAN's harmonic modes. HSE06's were 2.5% off (0.05 eV for each F; a root mean square), within our bar of 0.2 eV, r²SCAN's and DD-PBE0's 3%, and HISS's 6%. HSE06's gap of amorphous InGaZnO₄ is 21% under measured ones, and DD-PBE0's and HISS's are 8 to 9% over.", "cell": {"atoms": "In12 Ga48 Zn12 O102", "side_Å": 13.08, "film's_density_g/cm³": 5.53}, "site": "cell 6, site 145, an O that was chosen at random, apart from its cell's others", "cell's_gap_eV": {"r²SCAN": 1.68, "HSE06": 2.82, "DD-PBE0": 3.96, "HISS": 3.75, "HSE06, relaxed": 2.9}, "calculated_static_permittivity_in_the_correction": 11.9, "charges": [{"charge": "−1", "starting_structures": "45", "it_is": "a fluoride ion", "its_anions": [{"atom": "F", "its_metals_(and_how_many_O_each_has)": "Ga at 2.07 Å (4 O), Ga at 2.24 Å (4 O), In at 2.35 Å (4 O)", "Bader_charge_e": -0.81}], "from_the_chosen_site_Å": 2.77, "film's_change": {"furthest_move": "O by 1.91 Å", "move_over_0.5_Å": "2 O", "bonds_broken": "1 Ga–O", "bonds_made": "1 In–O and 1 Zn–O"}, "atoms_within_3.5_Å_xyz": "F 0.00 0.00 0.00; Ga 1.87 -0.69 0.57; Ga 0.06 -1.72 -1.44; In -1.96 1.26 0.28; O 1.84 -1.29 -1.27; O 1.38 -0.10 2.33; O -0.95 2.19 -1.31; O -1.15 -2.47 -0.32; O -0.78 -0.55 -2.68; O -2.73 -0.50 0.89; Ga -0.22 1.19 -2.70; O 3.04 0.82 0.58; O -1.51 2.47 1.91; O 2.22 -2.48 1.05", "its_own_atoms'_wavenumbers_cm⁻¹": [301, 244, 208], "formation_energy_eV": {"r²SCAN": -3.18, "HSE06": -3.05, "DD-PBE0": -3.55, "HISS": -3.52, "HSE06, relaxed": -3.08}, "of_which_the_images'_correction_in_r²SCAN_eV": 0.11, "to_add_for_a_free_energy_eV": {"against": "1 bar of F₂", "100 °C": 0.31}}], "note_on_the_runs": "A run of rough relaxations has up to four, with the time of all and the steps of the longest.", "run_times": ["rough r²SCAN relaxations of a search, in our DFT code, 14 runs (174 to 175 atoms): 77 to 1,473 s each on 4 vCPUs (AMD EPYC, Intel Xeon).", "relaxations with a learned potential, and not DFT (175 atoms): 7 s on one shared H100.", "r²SCAN relaxation and single point, in our DFT code, 2 runs (174 to 175 atoms): 720 to 898 s each on 8 vCPUs (Intel Xeon).", "single points in HSE06, DD-PBE0, HISS, with the search for lower states, in our DFT code (175 atoms): 61 s on one H100.", "HSE06 relaxation and single point, in our DFT code (175 atoms): 23 s on one H100.", "r²SCAN force constants by finite differences, in our DFT code, 2 runs (174 to 175 atoms): 176 to 609 s each on 8 vCPUs (AMD EPYC, Intel Xeon).", "the molecule F₂ in each method, with its modes, in our DFT code (2 atoms): 341 s on 8 vCPUs (Intel Xeon).", "single points in HSE06, DD-PBE0, HISS, with the search for lower states, in our DFT code (174 atoms): 970 s on 16 vCPUs (AMD EPYC).", "HSE06 relaxation and single point, in our DFT code (174 atoms): 1,206 s on 16 vCPUs (Intel Xeon).", "single points in r²SCAN, HSE06, DD-PBE0, HISS, with the search for lower states, in our DFT code (174 atoms): 3,591 s on 32 vCPUs (AMD EPYC).", "single points in HSE06, with the search for lower states, in our DFT code (174 atoms): 40 s on one H100."]}